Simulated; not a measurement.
{"formula": "C11H16Cl3N5Pd", "space_group": "P-1", "property": "point defect", "of": {"defect": "O on Cl's site", "site": ["Cl", "2i", 0.0538, 0.889, 0.7851]}, "method": {"name": "r²SCAN+rVV10 supercell at one k-point, searched from several starting structures in PBEsol, relaxed in VASP, given its energies by single points in our DFT code, corrected for its size, and set against HSE06's band edges", "program": "VASP 6.6.1 for the supercells' structures, with our DFT code for their energies, our DFT code for the band edges and the permittivity, and pydefect 0.10.1 for the correction", "known_error": "Twenty-four acceptors' levels were 0.26 eV from measured ones on average, and mostly too deep; formation energies were 0.5 eV off for Schottky and Frenkel pairs, nearly all in halides, and a like calculation of neutral oxygen vacancies was 0.8 eV off. All those tests but the oxygen vacancies' had VASP's energies for the supercells, and not our DFT code's. The cells weren't relaxed again in our DFT code, which would usually change the energies only slightly. A capture's relaxation and emission peak are more sensitive to that."}, "notes": ["Charges from +1 to −1 were calculated, in a supercell of 144 atoms whose images lie 11.0 Å apart. There, at one mean-value k-point, away from Γ, VASP relaxed eleven defect structures with PBEsol, and then, with r²SCAN+rVV10, the best at each charge that the defect held. A relaxation stops, often at its first step in the second functional, once it is predicted to gain under 4 meV more in the first or 8 meV in the second, and that gain is counted. One that runs out of steps may have up to 50 meV left. The size correction (after Kumagai and Oba) uses a static permittivity of 3.1 to 4.5 by axis.", "The remaining notes are on the crystal's structure and ground state.", "In a crystal of molecules, the gap in r²SCAN+rVV10 was typically 35 to 45% narrower than by G₀W₀ in our tests."], "caution": "Some of these results are doubtful; see the notes after them.", "values": {"host_band_gap_eV": 3.86, "stable_charges": [0, -1], "transition_levels": [{"charges": "0/-1", "above_valence_band_eV": 2.29, "below_conduction_band_eV": 1.57}], "formation_energy_with_fermi_level_at_valence_band_top_eV": {"+1": null, "0": 0.21, "-1": 2.5}, "formation_energy_with_fermi_level_in_mid_gap_eV": 0.21, "growth_for_these_energies": {"chemical_potentials_from_elements_at_0_K_eV": {"O": -2.55, "Cl": -2.33}, "in_equilibrium_with": ["the phases into which the crystal would decompose, in its place", "elemental C", "elemental Pd", "solid C₃H₆N₆", "solid NH₄Cl from the Materials Project", "solid Pd(NH₃)₄Cl₂·4NH₃", "solid NH₄CH₂O₂N from the Materials Project"]}, "unpaired_electrons": {"0": 1, "-1": 0}, "capture_of_a_carrier": {"charge_before": -1, "captures": "hole", "zero_phonon_line_eV": 2.29, "relaxation_energy_eV": 0.29, "mean_phonon_energy_meV": 107, "huang_rhys_factor": null, "classical_barrier_to_nonradiative_capture_eV": null, "emission_peak_if_radiative_eV": 2.0, "emission_width_at_300_K_eV": 0.42}}, "structure": {"cell": {"a": 8.2, "b": 8.446, "c": 11.504, "alpha": 79.25, "beta": 67.91, "gamma": 82.27}, "sites": [["Pd", "2i", 0.1022, 0.3167, 0.4334], ["C", "2i", 0.0083, 0.2031, 0.9653], ["C", "2i", 0.0507, 0.2225, 0.0675], ["C", "2i", 0.0933, 0.2885, 0.8464], ["C", "2i", 0.1764, 0.3273, 0.0528], ["C", "2i", 0.2137, 0.5765, 0.6358], ["C", "2i", 0.2132, 0.4005, 0.8312], ["C", "2i", 0.2547, 0.4183, 0.9352], ["C", "2i", 0.2668, 0.7812, 0.444], ["C", "2i", 0.3538, 0.8976, 0.1489], ["C", "2i", 0.378, 0.9776, 0.2492], ["C", "2i", 0.461, 0.9243, 0.8058], ["N", "2i", 0.0506, 0.5617, 0.6541], ["N", "2i", 0.1038, 0.803, 0.4496], ["N", "2i", 0.2973, 0.4944, 0.7135], ["N", "2i", 0.3174, 0.6767, 0.5346], ["N", "2i", 0.4004, 0.8562, 0.3515], ["H", "2i", -0.0138, 0.4863, 0.733], ["H", "2i", 0.088, 0.8803, 0.0228], ["H", "2i", 0.0835, 0.8863, 0.3799], ["H", "2i", 0.0711, 0.2626, 0.765], ["H", "2i", 0.2119, 0.3395, 0.1323], ["H", "2i", 0.2454, 0.8181, 0.1894], ["H", "2i", 0.2618, 0.0589, 0.2904], ["H", "2i", 0.3496, 0.5035, 0.9235], ["H", "2i", 0.3284, 0.9898, 0.0765], ["H", "2i", 0.3421, 1.0026, 0.8446], ["H", "2i", 0.4186, 0.5292, 0.7009], ["H", "2i", 0.4427, 0.6861, 0.5293], ["H", "2i", 0.4471, 0.8668, 0.733], ["H", "2i", 0.4737, 0.8241, 0.1039], ["H", "2i", 0.4732, 0.8301, 0.8817], ["H", "2i", 0.4835, 0.151, 0.6345], ["Cl", "2i", 0.0538, 0.889, 0.7851], ["Cl", "2i", 0.2847, 0.1676, 0.5342], ["Cl", "2i", 0.3294, 0.4635, 0.284]], "relaxed_in": "r²SCAN+rVV10", "starting_structure": "a measured one from the Crystallography Open Database"}, "ground_state": {"method": "r²SCAN+rVV10", "program": "our DFT code", "energy_above_hull_meV_per_atom": 199, "magnetic_order": "none"}, "notes_on_the_results": {"notes": ["Aligned by the mean electrostatic potential, HSE06's valence-band top lies 0.69 eV below r²SCAN+rVV10's, and its conduction-band bottom 0.66 eV above r²SCAN+rVV10's, whose gap is 2.51 eV with the supercell's settings. Unless it is said below, a deep level stays put while those edges move, so its depth changes by that edge's shift.", "The formation energies and levels are from single points in our DFT code with r²SCAN+rVV10, at the same k-point, on the structures that VASP relaxed: the perfect cell's and the defect's at charges of +1, 0 and −1. The elements' energies are our DFT code's too, as the chemical potentials are. The structures, the spins, the orbitals that decide which states count and the relaxation that follows a capture are VASP's. So are r²SCAN's own gap and band edges above, and the energy by which the perfect crystal traps a carrier, which therefore compares only roughly with the energies here.", "At a charge of −1, it has 1 C at 1.28 Å, where Cl had 1 C at 1.74 Å, and lies 0.4 Å off the site. At a charge of 0, with one unpaired electron and 71% of the atoms' spin on one O and three C, it has 1 C at 1.26 Å, where Cl had 1 C at 1.74 Å, and lies 0.5 Å off the site.", "By these energies the crystal can't form from Cl₂, H₂ and N₂ at 1000 K and 1 bar (−1.20 eV for Cl, −0.71 eV for H and −1.03 eV for N), so, of the growths that its competing phases allow, the one that needs the least of those gases is taken, whether or not it is the best. These energies put the crystal 199 meV per atom above its competing phases of other formulas, so it is taken as level with them, which narrows the chemical potentials' range or fixes them.", "At a charge of −1 the defect can capture a hole from the valence-band top, which frees 2.29 eV. The atoms then move, by 1.7 amu^½ Å in mass-weighted distance, and give 0.29 eV to phonons, so the emission peaks at 2.00 eV. Of that relaxation, 0.10 eV is the correction for the cell's size, mostly for the ions' polarisation beyond it. The motion and its forces are only those within the cell. By the forces that set off that motion, the phonons' mean energy is 107 meV. That makes the band 0.42 eV wide at half its height in the cold, and 0.42 eV at 300 K. The classical barrier to capture and the Huang–Rhys factor are too sensitive to the small forces that were left on the initial structure to be given. Any error in HSE06's gap passes into these energies. Stiff modes rule the phonons' mean energy, and far softer ones the atoms' motion, so a Huang–Rhys factor made from that energy couldn't be trusted. The hole is taken from its band's edge, though by this method it first traps itself in this crystal, by 0.18 eV, which would lower the zero-phonon line by as much. In our tests in GaN, this method's emission peaks were 0.15 to 0.9 eV too low.", "It didn't settle on every site, so a lower one may have been missed.", "With the Fermi level less than 1.37 eV below the conduction-band bottom its energy is below zero, so it would form until it had pushed the Fermi level back. No growth is in equilibrium with so unstable a crystal. Its own atoms' chemical potentials are on average 0.20 eV higher than those that are used, and one element's may be many times that, which would shift the formation energies, but not the levels.", "At a charge of +1, where it isn't stable, the last carriers may be the band's own, which only so small a cell holds near the defect. Only the nearest neighbours are listed, so longer bonds may be left out. In such a compound of Pd, HSE06's gap may be too wide as well as too narrow, and the levels' depths err with it. The edges' error also passes into the formation energies of charged states, and of those with a shallow or localised carrier.", "At one or more charges, the potentials at the distant atoms, on which the correction for the supercell's size is aligned, disagree among themselves. So that correction is unusually uncertain there, and the values that it's likeliest to spoil aren't given.", "The remaining notes are on the crystal's structure and ground state.", "Its volume ends 7% smaller than in the measured structure from which it began. The calculation leaves out thermal and zero-point expansion."]}, "run_times": {"this_property": ["Our DFT code, r²SCAN single point, 2 runs (72 atoms): 17 s (18 k-points) and 48 s (72 k-points) on 16 vCPUs (Intel Xeon).", "Our DFT code, r²SCAN single point with band energies, 4 runs (72 atoms): from 16 s (36 k-points, bands at 4 k-points) to 73 s (18 k-points, bands at 60 k-points) on 16 vCPUs, summing to 3.2 min.", "Our DFT code, HSE06 single point with band energies (72 atoms, 12 k-points, bands at 3 k-points): 5.2 min on 32 vCPUs (Intel Xeon).", "Our DFT code, r²SCAN DFPT Γ-point phonons, permittivity and Born charges with their ground state (72 atoms, 24 k-points, further k-points of its own for the field's response): 7.3 min on 16 vCPUs (Intel Xeon).", "pydefect, finite-size charge corrections, 10 runs: 2 to 3 s each on 4 vCPUs, summing to 22 s.", "Our DFT code, r²SCAN+rVV10 single point, 4 runs (144 atoms, 1 k-point): from 32 s (charged cell) to 85 s on 4 vCPUs (Intel Xeon), summing to 4.0 min.", "Our DFT code, r²SCAN+rVV10 single point with band energies (72 atoms, 36 k-points, bands at 4 k-points): 63 s on 16 vCPUs (Intel Xeon).", "Its runs, timed or not, include those on the perfect crystal, and any on an element, but not those behind its hull of competing phases."]}}